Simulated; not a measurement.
{"step": "SiBrCl3* → SiCl3* + Br*", "face": "ScSi(010)", "about": "Part of a network of reactions for the thermal atomic layer deposition of ScSi on itself. The slab was cut from the crystal at rev-vdW-DF2's lattice (a = 3.975, b = 9.870, c = 3.658 Å), and is 7.6 Å thick, with its lowest 50% of atoms held and Sc and Si outermost. In rev-vdW-DF2 it had the lowest surface energy of 26 endings of 9 low-index faces that aren't polar, each in its smallest cell, at chemical potentials midway between those of the film's equilibria with its two neighbouring solids. In rev-vdW-DF2's tests of this slab with Cl, CO and an adatom, a finer k-mesh than the energies' moved an energy of adsorption by up to 0.01 eV (0.6%), a wider cell (where the site was the same) by 0.007 eV (0.3%), and more held layers by 0.02 eV (1.1%), where the percentages are of those energies' mean size. Its low work function can bring the program's warning of density in the vacuum, but 7.5 Å more vacuum moved the energies of HN(CH₃)₂, CH₃ and Br by at most 0.001 eV (0.1% of their binding).", "method": "Plane-wave PAW DFT in our DFT code. rev-vdW-DF2 made the structures and vibrations, from starts that learned potentials proposed, and r²SCAN+rVV10, optB88-vdW and RPBE are single points on those structures. optB88-vdW is close kin to rev-vdW-DF2, so their agreement shows little, and RPBE has no dispersion, so it binds large fragments too weakly. A star marks what is adsorbed. Each fragment is alone in its cell on a clean face, where a film that grows is crowded and rough. Energies are electronic, with no zero-point energy unless they say so. The slab is Sc32Si32, with its lowest 32 atoms held, in a cell of 1.16 nm² by 27.5 Å, with a dipole correction. Its k-mesh is 2×2 shifted for structures and 3×3 for energies, which are extrapolated from a Gaussian smearing of 0.2 eV. Each energy had a search for lower electronic states. rev-vdW-DF2's also tested for a magnet, and the other methods have spin only where it found one. Wavenumbers are with the slab held still, so by the reduced mass the stretch of a bond to one of its atoms is too low, by up to about half where that atom is much the lighter. Reactants and products are each at their lowest found, and apart, from runs that aren't among those timed here. For a metal complex that any cycle doses, a whole silane, H2, O2, O3 and N2O, that is only among the forms in which it lands from the gas. Free molecules and solids were relaxed in rev-vdW-DF2 too, in cells and meshes of their own, and each method has one cutoff for them and the slab. Atoms count as bonded within 1.22 times the sum of their covalent radii plus 0.1 Å, and hollows of different stacking aren't told apart.", "search": "The learned potential PET-MAD began 18 scans and 40 guesses with the bonds half made, and refined the lowest, which it also tried at 24 other places. Another learned potential climbed from 32 copies of the lowest tops. DFT tried 2 of the lowest paths, and a lower one may exist. Moves between sites and conformers are taken to be faster than the step. One calculator jumped between all these structures, which is the likely cause of any warning on its trajectory's energy.", "known_errors": ["Against 15 barriers of small molecules on Ru, Rh, Ir and NiAl, derived from measurements (three are those of functionals that match molecular beams, one of them RPBE), the mean absolute error was 0.41 eV (46% of the mean size) in rev-vdW-DF2, 0.50 (55%) in r²SCAN+rVV10, 0.35 (39%) in optB88-vdW and 0.16 (18%) in RPBE. On average rev-vdW-DF2 put the 7 from the gas 0.56 eV (77%) too low, the 5 splittings on the surface 0.29 eV (31%) too low and the 3 recombinations 0.28 eV (22%) too high. In rev-vdW-DF2, 29 differences between them of over 0.2 eV (0.87 on average) were 58% off, and 86% had the right sign. So rev-vdW-DF2 missed our pass mark (0.2 eV and 25%, with differences under 50% off and 85% right in sign). RPBE met it. Trends between faces are barely tested. No measured case had a halogen, a precursor or a large ligand, or was on Mo or a silicide.", "A random 162 steps were searched again on PET-MAD alone, about three times as hard and from another seed. In rev-vdW-DF2 its top was over 0.1 eV lower (about 14% of a typical barrier) in 24, and that much higher in 11. Only 10 of the lower ones were converged saddles that lead to the products, and those were at most 0.5 eV lower.", "As a test of the program alone, VASP made r²SCAN+rVV10 single points on the same structures for 1099 steps of smaller fragments without spin. Its barriers differed from our DFT code's by a mean 0.004 eV (0.6% of their mean size), and by at most 0.03."], "outcome": "On the lowest proposed path DFT found no saddle, and its start relaxed straight to the products. The top is no stationary point: DFT relaxed it with its reacting coordinates held where PET-MAD's path was highest, and with springs on any other bond within the adsorbate that was about to part. Its distances from the slab were held too, as a first relaxation slid away from that point or was otherwise unsound.", "in_rev-vdW-DF2": {"apart": {"Br*": "Br to 2 Sc", "SiCl3*": "Si to 1 Sc; Cl to 1 Sc; Cl to 2 Sc"}, "along_the_path": {"top": {"eV_against_the_top_on_the_structures_mesh": 0.0, "parting_Si2–Br5_Å": 2.21, "bonded": "Cl to 1 Sc"}, "after": {"eV_against_the_top_on_the_structures_mesh": -3.59, "parting_Si2–Br5_Å": 3.63, "bonded": "Cl to 1 Sc; Si to 1 Sc; Cl to 2 Sc; Br to 2 Sc"}}, "at_the_top": {"bonds_to_the_slab_Å": {"Cl1–Sc(s)": [2.92]}, "own_bonds_Å": {"Cl1–Si2": 2.12, "Si2–Cl3": 2.05, "Si2–Cl4": 2.05, "Si2–Br5": 2.21}, "bader_charge_e": -0.25, "bader_charges_e": {"Cl1": -0.79, "Si2": 2.63, "Cl3": -0.72, "Cl4": -0.72, "Br5": -0.66}, "work_function_eV": {"clean": 2.93, "with_it": 3.19}, "d_band_centre_of_the_bonded_atoms_when_clean_eV": 1.38, "largest_move_of_a_slab_atom_Å": 0.04, "wavenumbers_cm-1": "17i 13i 9i 14 20 34 109 116 153 157 158 232 460 530 567", "structure_Å": "Cl1 0.00 0.00 2.87; Si2 -1.09 -0.27 4.67; Cl3 -1.02 1.49 5.70; Cl4 -0.15 -1.77 5.71; Br5 -3.18 -0.83 4.19; Sc(s) -0.71 -0.26 0.04"}}, "notes": ["SiBrCl3* has no energy, as it relaxed to SiCl* + Br* + 2 Cl*."], "doubts": ["Some of these results are doubtful; see the notes after them."], "notes_on_the_results": {"doubts": ["On PET-MAD the molecule broke as it landed in 91 of 112 tries, so it probably also has a faster way to split than this one."]}, "run_times": ["a search for a fragment's poses with the learned potential PET-MAD (69 atoms): 697 s on 16 vCPUs (Intel Xeon).", "a search for a step's saddles with the learned potential PET-MAD (69 atoms): 1,574 s on 16 vCPUs (AMD EPYC).", "rev-vdW-DF2 search for a saddle and its ends in our DFT code, with the learned potential PET-MAD choosing the steps, 3 runs (69 atoms): 543 to 2,285 s each on 16 vCPUs (AMD EPYC, Intel Xeon).", "rev-vdW-DF2 relaxation of a slab in our DFT code (64 atoms): 66 s on 16 vCPUs (Intel Xeon).", "rev-vdW-DF2 single point on a slab in our DFT code, with a search for lower electronic states, 3 runs (64 to 69 atoms): 44 to 457 s each on 16 vCPUs (Intel Xeon).", "r²SCAN+rVV10 single point on a slab in our DFT code, with a search for lower electronic states, 2 runs (64 to 69 atoms): 187 to 309 s each on 16 vCPUs (Intel Xeon).", "optB88-vdW single point on a slab in our DFT code, with a search for lower electronic states, 2 runs (64 to 69 atoms): 57 to 77 s each on 16 vCPUs (Intel Xeon).", "RPBE single point on a slab in our DFT code, with a search for lower electronic states, 2 runs (64 to 69 atoms): 33 to 38 s each on 16 vCPUs (AMD EPYC).", "searches for saddles and their ends with a learned potential, and not DFT (69 atoms): 23 s on one shared H100.", "rev-vdW-DF2 relaxation of a held top in our DFT code, with the learned potential PET-MAD choosing the steps, 2 runs (69 atoms): 43 to 85 s each on 16 vCPUs (AMD EPYC, Intel Xeon).", "rev-vdW-DF2 force constants of an adsorbate by finite differences in our DFT code (69 atoms): 467 s on 16 vCPUs (Intel Xeon)."]}